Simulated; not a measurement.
{"formula": "ScTiSb", "space_group": "P4/nmm", "property": "magnetic moments under pressure", "method": {"name": "r²SCAN, from cells of slightly less and more volume with the shape and atoms relaxed, at 0 K", "program": "dft", "known_error": "In our tests of r²SCAN on three strongly magnetic metals, the net moment's fall with pressure was within 12% of the measured one in two of them, but three times too small in YFe₂, and in 29 crystals whose d ln m/d ln V was 1 or more, another meta-GGA found no magnetic order in half, and typically differed by a factor of two in the rest."}, "notes": ["The values leave out spin–orbit coupling.", "The remaining notes are on the crystal's structure and ground state.", "r²SCAN can give a metal moments that are too large, or that the real one lacks, and can choose the wrong order."], "caution": "The crystal's structure or ground state is in some doubt; see the notes after the results.", "values": {"log_moment_slope_with_log_volume": 2.54, "hydrostatic_bulk_modulus_GPa": 94.5}, "structure": {"origin_choice": 2, "cell": {"a": 4.059, "c": 7.641}, "sites": [["Sc", "2c", 0.25, 0.25, 0.348], ["Ti", "2a", 0.75, 0.25, 0], ["Sb", "2c", 0.25, 0.25, 0.7343]], "relaxed_in": "r²SCAN", "starting_structure": "a calculated one from the Alexandria database"}, "ground_state": {"method": "r²SCAN", "program": "dft", "energy_above_hull_meV_per_atom": 0, "magnetic_order": "antiferromagnetic"}, "notes_on_the_results": {"notes": ["With 2% less and more volume (steps of 0.02 in ln V), and the shape and atoms relaxed, in the same magnetic order, the pressure changes by +1.97 and −1.81 GPa, which is a bulk modulus of 94.5 GPa. Each 1% of volume changes a by 0.36% and c by 0.28%.", "The integral of the spin density's size, which is 0.34 μB per atom, changes by −4.96% when squeezed and by +5.22% when stretched, so d ln m/d ln V is 2.54.", "The remaining notes are on the crystal's structure and ground state.", "In its magnetic order, a distortion strains the crystal by up to 0.8% and shifts atoms by up to 0.02 Å, which is averaged out in the structure that is given."]}, "run_times": {"this_property": ["r²SCAN relaxation in a fixed cell, 7 runs (12 atoms, 336 k-points, spin-polarised): from 23 s (1 step) to 63 s (5 steps) on 16 vCPUs (AMD EPYC), summing to 5.8 min."]}}